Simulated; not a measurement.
{"series": "Ions by the loss of O from M(O)Me, in the gas", "what_changes": "the central atom, M", "about": "These values are gathered from the members' own records, and the series may have further members that aren't given here. A pair of members is compared in the methods that have both. The methods disagree on it if two put it in opposite orders, each by more than any stated margin, and it's otherwise too close to tell if one is within that margin. Signs are counted likewise. A percentage is null where the mean size is within the margin. Agreement between methods doesn't show that they're right.", "quantities": [{"quantity": "the threshold at 0 K of dissociative attachment, with the electron on what is lost, in eV", "methods_and_checks": ["A threshold is the least energy that an electron has to bring for the parts at rest, with no barrier or resonance calculated, and a negative one means that the step gives out energy. Single points in PySCF, in a triple-zeta basis with diffuse functions (quadruple zeta for CCSD(T)), on ωB97X-D3(BJ) structures, with a shared spin–orbit shift and, unless the value is vertical, zero-point energy. A member may never have been made. Each ion has the lowest form that any start reached. Other isomers weren't searched for, and may lie lower. Thresholds of attachment aren't checked against measurements."], "members": [{"member": "e⁻ + V(O)Me → VMe + O⁻", "note": "ωB97M-V is 0.56 eV from CCSD(T) for this value, so the main value is unsure. CCSD(T) is unsure, since its triples move it by 0.80 eV for this value.", "ωB97M-V": 4.77, "PBE0-D3(BJ)": 4.78, "r²SCAN-D4": 5.09, "B2GP-PLYP-D3(BJ)": 5.22, "CCSD(T)": 5.34}, {"member": "e⁻ + Nb(O)Me → NbMe + O⁻", "note": "ωB97M-V is 0.36 eV from CCSD(T) for this value, so the main value is unsure.", "ωB97M-V": 6.01, "PBE0-D3(BJ)": 5.98, "r²SCAN-D4": 6.13, "B2GP-PLYP-D3(BJ)": 6.43, "CCSD(T)": 6.36}, {"member": "e⁻ + Ta(O)Me → TaMe + O⁻", "note": "In ωB97M-V, Ta(O)Me is a mixture of spins (⟨S²⟩ is 0.50, against 0.00 for a pure singlet), and no energy is corrected for that.", "ωB97M-V": 6.34, "PBE0-D3(BJ)": 6.61, "r²SCAN-D4": 6.9, "B2GP-PLYP-D3(BJ)": 6.75, "CCSD(T)": 6.63}, {"member": "e⁻ + Mo(O)Me → MoMe + O⁻", "ωB97M-V": 4.51, "PBE0-D3(BJ)": 4.43, "r²SCAN-D4": 4.6, "B2GP-PLYP-D3(BJ)": 4.86, "CCSD(T)": 4.77}, {"member": "e⁻ + W(O)Me → WMe + O⁻", "ωB97M-V": 5.8, "PBE0-D3(BJ)": 5.71, "r²SCAN-D4": 5.89, "B2GP-PLYP-D3(BJ)": 6.14, "CCSD(T)": 5.95}, {"member": "e⁻ + Re(O)Me → ReMe + O⁻", "note": "The spin–orbit shift, which is only rough for a transition metal's ions, is 0.35 eV for this value.", "ωB97M-V": 4.84, "PBE0-D3(BJ)": 5.05, "r²SCAN-D4": 5.45, "B2GP-PLYP-D3(BJ)": 5.28, "CCSD(T)": 5.05}, {"member": "e⁻ + B(O)Me → BMe + O⁻", "ωB97M-V": 7.76, "PBE0-D3(BJ)": 7.9, "r²SCAN-D4": 7.96, "B2GP-PLYP-D3(BJ)": 7.94, "CCSD(T)": 7.74}, {"member": "e⁻ + Al(O)Me → AlMe + O⁻", "ωB97M-V": 3.66, "PBE0-D3(BJ)": 3.69, "r²SCAN-D4": 3.94, "B2GP-PLYP-D3(BJ)": 3.9, "CCSD(T)": 3.81}, {"member": "e⁻ + Ga(O)Me → GaMe + O⁻", "ωB97M-V": 2.76, "PBE0-D3(BJ)": 2.89, "r²SCAN-D4": 3.1, "B2GP-PLYP-D3(BJ)": 3.1, "CCSD(T)": 3.06}, {"member": "e⁻ + In(O)Me → InMe + O⁻", "ωB97M-V": 1.82, "PBE0-D3(BJ)": 1.92, "r²SCAN-D4": 2.12, "B2GP-PLYP-D3(BJ)": 2.07, "CCSD(T)": 2.06}, {"member": "e⁻ + Si(O)Me → SiMe + O⁻", "ωB97M-V": 4.61, "PBE0-D3(BJ)": 4.64, "r²SCAN-D4": 4.83, "B2GP-PLYP-D3(BJ)": 4.75, "CCSD(T)": 4.67}, {"member": "e⁻ + Ge(O)Me → GeMe + O⁻", "ωB97M-V": 3.06, "PBE0-D3(BJ)": 3.19, "r²SCAN-D4": 3.39, "B2GP-PLYP-D3(BJ)": 3.26, "CCSD(T)": 3.3}, {"member": "e⁻ + Sn(O)Me → SnMe + O⁻", "ωB97M-V": 2.14, "PBE0-D3(BJ)": 2.28, "r²SCAN-D4": 2.46, "B2GP-PLYP-D3(BJ)": 2.11, "CCSD(T)": 2.26}], "agreement": {"margin": 0.05, "all methods": {"on_each_member's_sign": {"agree": 13, "disagree": 0}, "on_each_pair's_order": {"agree": 75, "disagree": 2, "too_close_to_tell": 1}}, "PBE0-D3(BJ) against ωB97M-V": {"on_each_member's_sign": {"agree": 13, "disagree": 0}, "on_each_pair's_order": {"agree": 78, "disagree": 0}, "mean_difference": 0.0762, "mean_absolute_difference_as_percent_of_the_mean_size": 2.4, "mean_absolute_difference_in_changes_between_members_as_percent_of_their_mean_size": 6.2}, "r²SCAN-D4 against ωB97M-V": {"on_each_member's_sign": {"agree": 13, "disagree": 0}, "on_each_pair's_order": {"agree": 78, "disagree": 0}, "mean_difference": 0.291, "mean_absolute_difference_as_percent_of_the_mean_size": 6.5, "mean_absolute_difference_in_changes_between_members_as_percent_of_their_mean_size": 8.7}, "B2GP-PLYP-D3(BJ) against ωB97M-V": {"on_each_member's_sign": {"agree": 13, "disagree": 0}, "on_each_pair's_order": {"agree": 76, "disagree": 1, "too_close_to_tell": 1}, "mean_difference": 0.287, "mean_absolute_difference_as_percent_of_the_mean_size": 6.5, "mean_absolute_difference_in_changes_between_members_as_percent_of_their_mean_size": 7.8}, "CCSD(T) against ωB97M-V": {"on_each_member's_sign": {"agree": 13, "disagree": 0}, "on_each_pair's_order": {"agree": 76, "disagree": 2}, "mean_difference": 0.225, "mean_absolute_difference_as_percent_of_the_mean_size": 5.1, "mean_absolute_difference_in_changes_between_members_as_percent_of_their_mean_size": 7.9}}}, {"quantity": "the threshold at 0 K of dissociative ionisation, in eV", "methods_and_checks": ["A threshold is the least energy that an electron has to bring for the parts at rest, with no barrier or resonance calculated, and a negative one means that the step gives out energy. Single points in PySCF, in a triple-zeta basis with diffuse functions (quadruple zeta for CCSD(T)), on ωB97X-D3(BJ) structures, with a shared spin–orbit shift and, unless the value is vertical, zero-point energy. A member may never have been made. Each ion has the lowest form that any start reached. Other isomers weren't searched for, and may lie lower. The check that follows covers only the members that are marked as within it. On 16 measured thresholds of dissociative ionisation (of halomethanes, three hydrides and three carbonyls), ωB97M-V is off by a mean of 0.25 eV (2.1%), which passes the limit of 3% that was set beforehand, as do its trends."], "members": [{"member": "e⁻ + V(O)Me → VMe⁺ + O + 2 e⁻", "note": "ωB97M-V is 0.55 eV from CCSD(T) for this value, so the main value is unsure. CCSD(T) is unsure, since its triples move it by 1.03 eV for this value. Its own record has more doubts.", "ωB97M-V": 12.91, "PBE0-D3(BJ)": 12.97, "r²SCAN-D4": 13.54, "B2GP-PLYP-D3(BJ)": 13.25, "CCSD(T)": 13.47}, {"member": "e⁻ + Nb(O)Me → NbMe⁺ + O + 2 e⁻", "note": "ωB97M-V is 0.37 eV from CCSD(T) for this value, so the main value is unsure. CCSD(T) is unsure, since its triples move it by 0.69 eV for this value.", "ωB97M-V": 14.08, "PBE0-D3(BJ)": 14.11, "r²SCAN-D4": 14.41, "B2GP-PLYP-D3(BJ)": 14.43, "CCSD(T)": 14.45}, {"member": "e⁻ + Ta(O)Me → TaMe⁺ + O + 2 e⁻", "note": "CCSD(T) is unsure, since its triples move it by 0.68 eV for this value. In ωB97M-V, Ta(O)Me is a mixture of spins (⟨S²⟩ is 0.50, against 0.00 for a pure singlet), and no energy is corrected for that.", "ωB97M-V": 14.81, "PBE0-D3(BJ)": 14.67, "r²SCAN-D4": 14.97, "B2GP-PLYP-D3(BJ)": 15.01, "CCSD(T)": 15.02}, {"member": "e⁻ + Mo(O)Me → MoMe⁺ + O + 2 e⁻", "note": "ωB97M-V is 0.39 eV from CCSD(T) for this value, so the main value is unsure. CCSD(T) is unsure, since its triples move it by 0.75 eV for this value.", "ωB97M-V": 13.13, "PBE0-D3(BJ)": 13.15, "r²SCAN-D4": 13.64, "B2GP-PLYP-D3(BJ)": 13.48, "CCSD(T)": 13.52}, {"member": "e⁻ + W(O)Me → WMe⁺ + O + 2 e⁻", "ωB97M-V": 14.56, "PBE0-D3(BJ)": 14.46, "r²SCAN-D4": 14.78, "B2GP-PLYP-D3(BJ)": 14.76, "CCSD(T)": 14.68}, {"member": "e⁻ + Re(O)Me → ReMe⁺ + O + 2 e⁻", "note": "CCSD(T) is unsure, since its triples move it by 0.83 eV for this value. The spin–orbit shift, which is only rough for a transition metal's ions, is 0.39 eV for this value.", "ωB97M-V": 13.61, "PBE0-D3(BJ)": 13.33, "r²SCAN-D4": 13.76, "B2GP-PLYP-D3(BJ)": 13.81, "CCSD(T)": 13.54}, {"member": "e⁻ + B(O)Me → BMe⁺ + O + 2 e⁻", "ωB97M-V": 18.02, "PBE0-D3(BJ)": 17.8, "r²SCAN-D4": 17.8, "B2GP-PLYP-D3(BJ)": 17.92, "CCSD(T)": 18.0}, {"member": "e⁻ + Al(O)Me → AlMe⁺ + O + 2 e⁻", "ωB97M-V": 12.87, "PBE0-D3(BJ)": 12.7, "r²SCAN-D4": 12.98, "B2GP-PLYP-D3(BJ)": 12.95, "CCSD(T)": 13.05}, {"member": "e⁻ + Ga(O)Me → GaMe⁺ + O + 2 e⁻", "ωB97M-V": 12.04, "PBE0-D3(BJ)": 11.98, "r²SCAN-D4": 12.31, "B2GP-PLYP-D3(BJ)": 12.24, "CCSD(T)": 12.33}, {"member": "e⁻ + In(O)Me → InMe⁺ + O + 2 e⁻", "ωB97M-V": 10.69, "PBE0-D3(BJ)": 10.58, "r²SCAN-D4": 10.87, "B2GP-PLYP-D3(BJ)": 10.77, "CCSD(T)": 10.87}, {"member": "e⁻ + Si(O)Me → SiMe⁺ + O + 2 e⁻", "ωB97M-V": 12.87, "PBE0-D3(BJ)": 13.1, "r²SCAN-D4": 13.49, "B2GP-PLYP-D3(BJ)": 13.07, "CCSD(T)": 13.08}, {"member": "e⁻ + Ge(O)Me → GeMe⁺ + O + 2 e⁻", "ωB97M-V": 11.43, "PBE0-D3(BJ)": 11.58, "r²SCAN-D4": 12.0, "B2GP-PLYP-D3(BJ)": 11.59, "CCSD(T)": 11.7}, {"member": "e⁻ + Sn(O)Me → SnMe⁺ + O + 2 e⁻", "ωB97M-V": 10.33, "PBE0-D3(BJ)": 10.42, "r²SCAN-D4": 10.82, "B2GP-PLYP-D3(BJ)": 10.21, "CCSD(T)": 10.43}], "agreement": {"margin": 0.05, "all methods": {"on_each_member's_sign": {"agree": 13, "disagree": 0}, "on_each_pair's_order": {"agree": 71, "disagree": 1, "too_close_to_tell": 6}}, "PBE0-D3(BJ) against ωB97M-V": {"on_each_member's_sign": {"agree": 13, "disagree": 0}, "on_each_pair's_order": {"agree": 74, "disagree": 0, "too_close_to_tell": 4}, "mean_difference": -0.0385, "mean_absolute_difference_as_percent_of_the_mean_size": 1.0, "mean_absolute_difference_in_changes_between_members_as_percent_of_their_mean_size": 8.0}, "r²SCAN-D4 against ωB97M-V": {"on_each_member's_sign": {"agree": 13, "disagree": 0}, "on_each_pair's_order": {"agree": 74, "disagree": 0, "too_close_to_tell": 4}, "mean_difference": 0.309, "mean_absolute_difference_as_percent_of_the_mean_size": 2.6, "mean_absolute_difference_in_changes_between_members_as_percent_of_their_mean_size": 12.8}, "B2GP-PLYP-D3(BJ) against ωB97M-V": {"on_each_member's_sign": {"agree": 13, "disagree": 0}, "on_each_pair's_order": {"agree": 75, "disagree": 0, "too_close_to_tell": 3}, "mean_difference": 0.165, "mean_absolute_difference_as_percent_of_the_mean_size": 1.5, "mean_absolute_difference_in_changes_between_members_as_percent_of_their_mean_size": 7.5}, "CCSD(T) against ωB97M-V": {"on_each_member's_sign": {"agree": 13, "disagree": 0}, "on_each_pair's_order": {"agree": 73, "disagree": 0, "too_close_to_tell": 5}, "mean_difference": 0.215, "mean_absolute_difference_as_percent_of_the_mean_size": 1.7, "mean_absolute_difference_in_changes_between_members_as_percent_of_their_mean_size": 8.8}}}, {"quantity": "the threshold at 0 K of dissociative attachment, with the electron on what remains, in eV", "methods_and_checks": ["A threshold is the least energy that an electron has to bring for the parts at rest, with no barrier or resonance calculated, and a negative one means that the step gives out energy. Single points in PySCF, in a triple-zeta basis with diffuse functions (quadruple zeta for CCSD(T)), on ωB97X-D3(BJ) structures, with a shared spin–orbit shift and, unless the value is vertical, zero-point energy. A member may never have been made. Each ion has the lowest form that any start reached. Other isomers weren't searched for, and may lie lower. Thresholds of attachment aren't checked against measurements."], "members": [{"member": "e⁻ + V(O)Me → VMe⁻ + O", "note": "ωB97M-V is 0.37 eV from CCSD(T) for this value, so the main value is unsure. CCSD(T) is unsure, since its triples move it by 0.85 eV for this value.", "ωB97M-V": 5.58, "PBE0-D3(BJ)": 5.66, "r²SCAN-D4": 6.12, "B2GP-PLYP-D3(BJ)": 5.98, "CCSD(T)": 5.95}, {"member": "e⁻ + Nb(O)Me → NbMe⁻ + O", "note": "The methods disagree on the spin of NbMe⁻: the sextet is lower in PBE0-D3(BJ) and r²SCAN-D4, by up to 0.17 eV. The relaxed NbMe⁻ is taken as the quartet in every method. In the reference determinant of B2GP-PLYP-D3(BJ), NbMe⁻ is a mixture of spins (⟨S²⟩ is 4.17, against 3.75 for a pure quartet), which makes B2GP-PLYP-D3(BJ) less sure.", "ωB97M-V": 6.8, "PBE0-D3(BJ)": 6.86, "r²SCAN-D4": 7.12, "B2GP-PLYP-D3(BJ)": 7.22, "CCSD(T)": 6.95}, {"member": "e⁻ + Ta(O)Me → TaMe⁻ + O", "note": "In ωB97M-V, Ta(O)Me is a mixture of spins (⟨S²⟩ is 0.50, against 0.00 for a pure singlet), and no energy is corrected for that.", "ωB97M-V": 7.32, "PBE0-D3(BJ)": 7.3, "r²SCAN-D4": 7.64, "B2GP-PLYP-D3(BJ)": 7.68, "CCSD(T)": 7.39}, {"member": "e⁻ + Mo(O)Me → MoMe⁻ + O", "note": "In the reference determinant of B2GP-PLYP-D3(BJ), MoMe⁻ is a mixture of spins (⟨S²⟩ is 6.60, against 6.00 for a pure quintet), which makes B2GP-PLYP-D3(BJ) less sure.", "ωB97M-V": 5.4, "PBE0-D3(BJ)": 5.44, "r²SCAN-D4": 5.73, "B2GP-PLYP-D3(BJ)": 5.78, "CCSD(T)": 5.53}, {"member": "e⁻ + W(O)Me → WMe⁻ + O", "ωB97M-V": 6.35, "PBE0-D3(BJ)": 6.45, "r²SCAN-D4": 6.77, "B2GP-PLYP-D3(BJ)": 6.74, "CCSD(T)": 6.4}, {"member": "e⁻ + Re(O)Me → ReMe⁻ + O", "note": "CCSD(T) is unsure, since its triples move it by 0.62 eV for this value. The spin–orbit shift, which is only rough for a transition metal's ions, is 0.36 eV for this value.", "ωB97M-V": 5.79, "PBE0-D3(BJ)": 5.89, "r²SCAN-D4": 6.38, "B2GP-PLYP-D3(BJ)": 6.2, "CCSD(T)": 5.79}, {"member": "e⁻ + In(O)Me → InMe⁻ + O", "ωB97M-V": 3.18, "PBE0-D3(BJ)": 3.07, "r²SCAN-D4": 3.31, "B2GP-PLYP-D3(BJ)": 3.34, "CCSD(T)": 3.3}, {"member": "e⁻ + Si(O)Me → SiMe⁻ + O", "ωB97M-V": 5.38, "PBE0-D3(BJ)": 5.1, "r²SCAN-D4": 5.32, "B2GP-PLYP-D3(BJ)": 5.37, "CCSD(T)": 5.23}, {"member": "e⁻ + Ge(O)Me → GeMe⁻ + O", "ωB97M-V": 3.82, "PBE0-D3(BJ)": 3.71, "r²SCAN-D4": 3.91, "B2GP-PLYP-D3(BJ)": 3.89, "CCSD(T)": 3.86}, {"member": "e⁻ + Sn(O)Me → SnMe⁻ + O", "ωB97M-V": 2.79, "PBE0-D3(BJ)": 2.71, "r²SCAN-D4": 2.91, "B2GP-PLYP-D3(BJ)": 2.65, "CCSD(T)": 2.73}], "agreement": {"margin": 0.05, "all methods": {"on_each_member's_sign": {"agree": 10, "disagree": 0}, "on_each_pair's_order": {"agree": 43, "disagree": 1, "too_close_to_tell": 1}}, "PBE0-D3(BJ) against ωB97M-V": {"on_each_member's_sign": {"agree": 10, "disagree": 0}, "on_each_pair's_order": {"agree": 44, "disagree": 0, "too_close_to_tell": 1}, "mean_difference": -0.022, "mean_absolute_difference_as_percent_of_the_mean_size": 1.9, "mean_absolute_difference_in_changes_between_members_as_percent_of_their_mean_size": 7.9}, "r²SCAN-D4 against ωB97M-V": {"on_each_member's_sign": {"agree": 10, "disagree": 0}, "on_each_pair's_order": {"agree": 44, "disagree": 0, "too_close_to_tell": 1}, "mean_difference": 0.28, "mean_absolute_difference_as_percent_of_the_mean_size": 5.6, "mean_absolute_difference_in_changes_between_members_as_percent_of_their_mean_size": 13.8}, "B2GP-PLYP-D3(BJ) against ωB97M-V": {"on_each_member's_sign": {"agree": 10, "disagree": 0}, "on_each_pair's_order": {"agree": 44, "disagree": 0, "too_close_to_tell": 1}, "mean_difference": 0.244, "mean_absolute_difference_as_percent_of_the_mean_size": 5.2, "mean_absolute_difference_in_changes_between_members_as_percent_of_their_mean_size": 12.9}, "CCSD(T) against ωB97M-V": {"on_each_member's_sign": {"agree": 10, "disagree": 0}, "on_each_pair's_order": {"agree": 43, "disagree": 1, "too_close_to_tell": 1}, "mean_difference": 0.072, "mean_absolute_difference_as_percent_of_the_mean_size": 2.2, "mean_absolute_difference_in_changes_between_members_as_percent_of_their_mean_size": 8.8}}}]}